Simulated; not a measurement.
{"formula": "NbVGa2", "space_group": "P4/mmm", "property": "electric field gradients and quadrupole couplings", "method": {"name": "r²SCAN", "program": "dft", "known_error": "In our tests on 74 crystals, none a known magnet or with a U, 83 quadrupole couplings lay typically 10% from the measured ones, but small ones can be far off, and in four salts with nearly degenerate d orbitals Fe's Mössbauer splittings were mostly 1.6 to 3 times too large."}, "notes": ["The gradients are for atoms at rest. Vzz is the tensor's principal value of largest size. A coupling is the size of eQVzz/h, for the isotope's tabulated quadrupole moment Q (Stone, IAEA, INDC(NDS)-0833, 2021).", "The gradients are those of the magnetic state, whose order, uneven filling of the orbitals or slight distortion can give a site a gradient or an asymmetry that the structure's symmetry forbids. Where it makes a site's atoms differ, the largest is given. An NQR line leaves out the hyperfine field of that order, which would split it.", "The remaining notes are on the crystal's structure and ground state.", "r²SCAN can give a metal moments that are too large, or that the real one lacks, and can choose the wrong order."], "caution": "Some of these results are doubtful; see the notes after them.", "structure": {"cell": {"a": 3.876, "c": 4.052}, "sites": [["Nb", "1a", 0, 0, 0], ["V", "1c", 0.5, 0.5, 0], ["Ga", "2e", 0, 0.5, 0.5]], "relaxed_in": "r²SCAN", "starting_structure": "a calculated one from the Alexandria database"}, "values": {"sites": {"Nb": {"Vzz_1e21_V_per_m2": 5.45, "asymmetry": 0.0, "isotope": "93Nb", "quadrupole_coupling_size_MHz": 42.2, "highest_NQR_line_MHz": 7.03}, "V": {"Vzz_1e21_V_per_m2": 2.98, "asymmetry": 0.0, "isotope": "51V", "quadrupole_coupling_size_MHz": 3.74, "highest_NQR_line_MHz": 0.802}, "Ga": {"Vzz_1e21_V_per_m2": -8.09, "asymmetry": 0.28, "Vzz_axis": "along c", "isotope": "69Ga", "quadrupole_coupling_size_MHz": 33.4, "highest_NQR_line_MHz": 16.9}}}, "ground_state": {"method": "r²SCAN", "program": "dft", "energy_above_hull_meV_per_atom": 73, "magnetic_order": "antiferromagnetic"}, "notes_on_the_results": {"notes": ["By Löwdin's projections, Ga's p orbital along the axis of Vzz holds 0.94 electrons, and the two across it 0.73 each on average. These counts move charge from anions to cations, so they compare only between sites with like neighbours, and to about 0.03 electron. In our tests such counts followed large changes of a gradient, but not always those of about 10%.", "At Nb and V, a coarser mesh of k-points may change the gradient by up to a quarter, or by 0.04 × 10²¹ V/m² where it is small."]}, "run_times": {"this_property": ["r²SCAN single point with electric field gradients, 2 runs (8 atoms, spin-polarised): 16 s (1,408 k-points) and 20 s (3,146 k-points) on 16 vCPUs (AMD EPYC).", "r²SCAN single point (8 atoms, 700 k-points, spin-polarised): 25 s on 4 vCPUs (AMD EPYC).", "Together these used 11 vCPU-minutes."]}}